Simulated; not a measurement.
{"formula": "TaCuGa", "space_group": "I4/mmm", "property": "plasma frequency and Fermi velocity", "method": {"name": "r²SCAN", "program": "The DFT code and BoltzTraP2 26.3.1", "known_error": "In our tests on 28 metals, its plasma frequencies missed the measured ones by 13% in the median and were mostly too high, most of all in the magnets Fe and FeSn, at 1.7 and 2.6 times the measured."}, "notes": ["BoltzTraP2 interpolated the bands from 212 irreducible k-points. The sums over the Fermi surface are at 300 K, without spin–orbit coupling. The plasma frequency is Drude's, unscreened. All electrons are taken to have one mean free path λ, which isn't calculated. Correlations that make electrons heavier are left out."], "structure": {"cell": {"a": 3.626, "c": 13.337}, "sites": [["Ta", "4e", 0, 0, 0.1784], ["Cu", "4c", 0, 0.5, 0], ["Ga", "4e", 0, 0, 0.3755]], "relaxed_in": "r²SCAN", "starting_structure": "a calculated one from the Alexandria database"}, "values": {"plasma_frequency_eV": 4.14, "rms_fermi_velocity_1e5_m_per_s": 5.11, "resistivity_times_mean_free_path_1e-16_ohm_m2": 15.3, "lowest_plasma_frequency_eV": 4.1, "highest_plasma_frequency_eV": 4.16, "resistivity_times_mean_free_path_along_best_axis_1e-16_ohm_m2": 14.8, "resistivity_times_mean_free_path_along_worst_axis_1e-16_ohm_m2": 15.5}, "ground_state": {"method": "r²SCAN", "program": "dft", "energy_above_hull_meV_per_atom": 83, "magnetic_order": "none"}, "notes_on_the_results": {"notes": ["The plasma frequency is 4.16 eV in the ab plane and 4.10 along c, with a root mean square of 4.14. On their own k-mesh, these sums have 0.37 states per eV and atom at the Fermi level.", "The resistivity times λ is 15.5 × 10⁻¹⁶ Ω m² in the ab plane and 14.8 along c, with a harmonic mean of 15.3.", "The remaining notes are on the crystal's structure and ground state.", "The crystal lies 83 meV per atom above another structure of this formula, one from our own calculations in space group Cmcm."]}, "run_times": {"this_property": ["r²SCAN single point with band energies, 3 runs (6 atoms, 512 k-points): from 15 s (bands at 87 k-points) to 31 s (bands at 320 k-points) on 4 vCPUs (Intel Xeon), summing to 64 s.", "BoltzTraP2, band interpolation and Boltzmann transport, 2 runs (6 atoms, 5 bands): 5 s (87 irreducible k-points) and 5 s (212 irreducible k-points) on 4 vCPUs (AMD EPYC).", "Together these used 4.9 vCPU-minutes."]}}